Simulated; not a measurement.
{"series": "The resistance of the Σ43 (761)[-111] symmetric tilt boundary in cubic conductors", "what_changes": "the conductor, and with it any crystal structure and the boundary's lowest form, such as which element lies on its plane", "about": "These values are gathered from the members' own records, and the series may have further members that aren't given here. A pair of members is compared in the methods that have both. The methods disagree on it if two put it in opposite orders, each by more than any stated margin, and it's otherwise too close to tell if one is within that margin. Signs are counted likewise. A percentage is null where the mean size is within the margin. Agreement between methods doesn't show that they're right.", "quantities": [{"quantity": "the specific resistance at 300 K, in fΩ m²", "methods_and_checks": [{"for": ["Cu (fcc)", "Al (fcc)", "Mo (bcc)", "Nb (bcc)", "Rh (fcc)"], "about": "Landauer transmission from plane-wave DFT, in r²SCAN, PBEsol and LAK (the meta-GGA of Lebeda, Aschebrock and Kümmel), across one flat, ordered boundary that r²SCAN relaxed from potentials' proposals. The resistance leaves out the perfect crystals' ballistic one. This method missed its lab check. As a share of what measured polycrystals show for each boundary crossed, which is itself uncertain by up to twofold, the median resistance of clean coincidence boundaries was about 90% in Al, 20% in Cu and 20% in Ni. Against less certain measurements it was about 50% in Au and 80% in Mo. Aluminium's coherent twin resisted 9 times as much as in its one measurement, in each of two programs. Earlier studies by this method missed too, as real boundaries in bulk metals resisted more than the calculated ones."}, {"for": ["Ir (fcc)", "Ta (bcc)", "W (bcc)"], "about": "Landauer transmission from plane-wave DFT, in r²SCAN, PBEsol, LAK (the meta-GGA of Lebeda, Aschebrock and Kümmel) and PBEsol+SOC (with spin–orbit coupling), across one flat, ordered boundary that r²SCAN relaxed from potentials' proposals. The resistance leaves out the perfect crystals' ballistic one. This method missed its lab check. As a share of what measured polycrystals show for each boundary crossed, which is itself uncertain by up to twofold, the median resistance of clean coincidence boundaries was about 90% in Al, 20% in Cu and 20% in Ni. Against less certain measurements it was about 50% in Au and 80% in Mo. Aluminium's coherent twin resisted 9 times as much as in its one measurement, in each of two programs. Earlier studies by this method missed too, as real boundaries in bulk metals resisted more than the calculated ones."}], "members": [{"member": "Cu (fcc)", "r²SCAN": 0.0782, "PBEsol": 0.0777, "LAK": 0.0796}, {"member": "Al (fcc)", "r²SCAN": 0.265, "PBEsol": 0.243, "LAK": 0.268}, {"member": "Ir (fcc)", "note": "In the transmission's longer slab r²SCAN leaves a force of 0.12 eV/Å on a relaxed atom.", "r²SCAN": 0.427, "PBEsol": 0.42, "LAK": 0.444, "PBEsol+SOC": 0.458}, {"member": "Mo (bcc)", "note": "In LAK: the program didn't reach its target for the k-points.", "r²SCAN": 0.622, "PBEsol": 0.596, "LAK": 0.653}, {"member": "Nb (bcc)", "r²SCAN": 0.466, "PBEsol": 0.446, "LAK": 0.485}, {"member": "Rh (fcc)", "note": "A lower candidate was set aside, since its grains had distorted to their middles or its relaxation hadn't ended. The bicrystal in which it was searched was distorted even in its grains' middles, so thicker grains may have another form.", "r²SCAN": 0.277, "PBEsol": 0.282, "LAK": 0.269}, {"member": "Ta (bcc)", "note": "The bicrystal in which it was searched was distorted even in its grains' middles, so thicker grains may have another form.", "r²SCAN": 0.499, "PBEsol": 0.469, "LAK": 0.538, "PBEsol+SOC": 0.479}, {"member": "W (bcc)", "r²SCAN": 1.03, "PBEsol": 0.949, "LAK": 1.25, "PBEsol+SOC": 1.14}], "agreement": {"margin": 0.02, "all methods": {"on_each_member's_sign": {"agree": 8, "disagree": 0}, "on_each_pair's_order": {"agree": 27, "disagree": 0, "too_close_to_tell": 1}}, "PBEsol against r²SCAN": {"on_each_member's_sign": {"agree": 8, "disagree": 0}, "on_each_pair's_order": {"agree": 27, "disagree": 0, "too_close_to_tell": 1}, "mean_difference": -0.0227, "mean_absolute_difference_as_percent_of_the_mean_size": 5.2, "mean_absolute_difference_in_changes_between_members_as_percent_of_their_mean_size": 8.8}, "LAK against r²SCAN": {"on_each_member's_sign": {"agree": 8, "disagree": 0}, "on_each_pair's_order": {"agree": 27, "disagree": 0, "too_close_to_tell": 1}, "mean_difference": 0.0403, "mean_absolute_difference_as_percent_of_the_mean_size": 9.2, "mean_absolute_difference_in_changes_between_members_as_percent_of_their_mean_size": 20.4}, "PBEsol+SOC against r²SCAN": {"on_each_member's_sign": {"agree": 3, "disagree": 0}, "on_each_pair's_order": {"agree": 3, "disagree": 0}, "mean_difference": 0.0403, "mean_absolute_difference_as_percent_of_the_mean_size": 8.2, "mean_absolute_difference_in_changes_between_members_as_percent_of_their_mean_size": 21.6}}}]}